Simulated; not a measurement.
{"formula": "MoZn3", "space_group": "Pm-3m", "property": "optical response and colour of a metal", "method": {"name": "r²SCAN", "program": "dft", "known_error": "In our tests on 21 metals, its reflectance near 633 nm missed the measured one by 4 percentage points in the median, but by 19 to 28 in copper, TiN and AuAl₂, and in an earlier test by 38 in VN."}, "notes": ["The spectrum is that of independent particles, without local fields or spin–orbit coupling. The free electrons' damping isn't calculated, but taken as 0.1 eV. The transitions between bands are smeared by 0.1 eV, and their lifetimes, which would smooth peaks and dips, are left out.", "A reflectance is a flat surface's at normal incidence, and the colour is that of its mirror reflection in daylight. They and ε are means over polarisations. The film is free-standing and has that mean ε, and the sunlight is AM1.5G. The sphere is far smaller than the wavelength, and a value for a range is a mean over photon energy.", "The lowest plasmon is taken as the first energy at which ε₁ rises through zero with an ε₂ under 2, or under 5 if that zero is sharp. The strongest peak of energy loss can lie far higher. Over 8 eV ε₁ often grazes zero, so the plasmon can be many eV wide, and another zero could have counted. Its energy hasn't been tested against measurement."], "structure": {"cell": {"a": 3.825}, "sites": [["Mo", "1a", 0, 0, 0], ["Zn", "3c", 0, 0.5, 0.5]], "relaxed_in": "r²SCAN", "starting_structure": "a calculated one from the Open Quantum Materials Database"}, "values": {"unscreened_plasma_energy_of_free_electrons_eV": 4.02, "lowest_plasmon_eV": 15.49, "interband_onset_eV": null, "reflectance_percent": {"450 nm": 49, "550 nm": 42, "633 nm": 40, "650 nm": 39}, "permittivity_at_633_nm": {"ε1": 12, "ε2": 11}, "interband_ε2": {"0.5 eV": 15, "0.75 eV": 12, "1 eV": 10, "1.25 eV": 8.8, "1.5 eV": 9.1, "2 eV": 11, "3 eV": 20, "5 eV": 18}, "colour_CIELAB": {"L*": 71, "a*": 1, "b*": -8, "C*": 8}, "sunlight_absorbed_by_an_opaque_piece_percent": 56, "daylight_through_a_10_nm_film_percent": 31, "absorption_of_a_small_sphere_in_water_um2_per_um3": {"400 to 700 nm": 8.6, "700 to 1350 nm": 6.9}, "mean_interband_ε2_from_800_to_2500_nm": 11}, "ground_state": {"method": "r²SCAN", "program": "dft", "energy_above_hull_meV_per_atom": 0, "magnetic_order": "none"}, "notes_on_the_results": {"notes": ["The mean ε₁ first rises through zero at 1.01 eV, but with an ε₂ of 12 that is too damped to count as a plasmon. The lowest zero that is sharp, or has little loss, is the plasmon at 15.49 eV.", "Up to 8 eV, the mean ε₂ of the transitions between bands has local peaks of 22 at 2.9 eV, 18 at 5.0 eV and 25 at 6.3 eV. It is already over 1 at 0.3 eV, the lowest energy that is looked at, so no onset is given. A clear window, in which it stays under 1 just above the plasmon, is looked for only where the plasmon lies under 5 eV.", "Between 0.5 and 5 eV, a small sphere of it in water absorbs with its most prominent peak at 3.92 eV, where its cross-section for each volume is 29 μm² per μm³ and ε is 3.3 + 9.8i. The sphere's plasmon needs ε₁ near −3.5 and a small ε₂."]}, "run_times": {"this_property": ["r²SCAN single point with independent-particle optics (4 atoms, 11×11×11 k-mesh, 24 empty bands): 2.2 min on 4 vCPUs (AMD EPYC)."]}}